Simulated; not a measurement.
{"formula": "Ba5Al3F19", "space_group": "I4/m", "property": "phonon spectrum", "method": {"name": "harmonic phonons by finite displacements in r²SCAN", "program": "Our DFT code for the forces and phonopy 4.13 for the interpolation, with our own scripts for the force constants and sums", "known_error": "In our tests of r²SCAN, 11 of 136 crystals with a measured structure had an imaginary mode, and in 7 crystals whose lowest mode was at 20i to 73i cm⁻¹, VASP's lay within 9 cm⁻¹ of it."}, "notes": ["The force constants are from frozen waves at 4 distinct wavevectors, on a superlattice that is at least 14 Å across.", "The LO–TO splitting is from Born charges and ε∞ found by perturbation theory in our DFT code with r²SCAN.", "The optical frequencies at Γ are without the shift of the longitudinal modes.", "The zone's boundary is listed only where a wave doubles the cell.", "The dispersion's lines are in the reciprocal axes of the conventional cell, and run from Γ up to the wave that doubles the primitive cell. A point with * is interpolated, which is least sure for the lowest branches, and can make a real mode imaginary. At ζ = 0 the longitudinal modes have their shift for that direction. Only the lowest and the highest modes are listed, and … stands for the rest.", "A negative frequency is an imaginary one.", "Wavevectors q are in the reciprocal axes of the conventional cell. After ≡ comes the shortest equivalent one.", "The remaining notes are on the crystal's structure and ground state.", "The gap of a halide in r²SCAN is typically 25 to 35% too narrow, by our tests."], "caution": "Some of these results are doubtful; see the notes after them.", "structure": {"cell": {"a": 14.568, "c": 7.481}, "sites": [["Ba", "4d", 0, 0.5, 0.25], ["Ba", "8h", 0.0542, 0.2138, 0], ["Ba", "8h", 0.26, 0.4136, 0], ["Al", "4e", 0, 0, 0.2533], ["Al", "8h", 0.1775, 0.6579, 0], ["F", "2a", 0, 0, 0], ["F", "2b", 0, 0, 0.5], ["F", "8h", 0.0754, 0.3833, 0], ["F", "8h", 0.1232, 0.5471, 0], ["F", "8h", 0.233, 0.2339, 0], ["F", "16i", 0.0497, 0.8884, 0.2413], ["F", "16i", 0.0949, 0.6956, 0.1688], ["F", "16i", 0.114, 0.2432, 0.3338]], "relaxed_in": "r²SCAN", "starting_structure": "a calculated one from the Materials Project"}, "values": {"has_imaginary_modes": true, "most_imaginary_frequency_cm-1": -45, "most_imaginary_at": "q = (1/2, 1/2, 0)", "highest_frequency_cm-1": 701, "optical_frequencies_at_gamma_cm-1": [-44, -44, 32, 39, 39, 50, 52, 53, 53, 63, 63, 66, 74, 77, 78, 79, 79, 79, 80, 80, 87, 89, 95, 97, 97, 98, 98, 100, 103, 105, 110, 111, 111, 117, 122, 124, 124, 124, 125, 125, 126, 131, 131, 132, 134, 136, 145, 145, 145, 149, 149, 149, 150, 151, 151, 154, 154, 156, 156, 166, 167, 167, 167, 181, 189, 192, 192, 202, 202, 202, 204, 206, 208, 216, 216, 216, 221, 223, 236, 236, 241, 241, 247, 256, 256, 257, 257, 293, 297, 304, 307, 309, 309, 311, 311, 315, 321, 321, 325, 326, 336, 336, 337, 338, 339, 340, 340, 352, 358, 358, 370, 372, 376, 376, 382, 384, 384, 387, 392, 392, 395, 396, 401, 401, 412, 414, 414, 421, 424, 425, 426, 436, 440, 444, 444, 528, 536, 541, 544, 550, 551, 551, 553, 555, 555, 556, 574, 580, 580, 590, 596, 627, 627, 636, 638, 638, 647, 675, 675], "highest_longitudinal_frequency_at_gamma_cm-1": 701, "frequencies_at_zone_boundary_cm-1": {"q = (1/2, 1/2, 0)": [-45, -13, -4, 28, 34, 37, 37, 40, 41, 47, 54, 60, 60, 62, 64, 66, 74, 75, 76, 78, 82, 84, 85, 89, 90, 90, 93, 95, 97, 100, 101, 102, 104, 108, 113, 117, 117, 119, 121, 124, 124, 125, 125, 127, 129, 134, 137, 138, 141, 144, 145, 146, 146, 147, 151, 151, 152, 153, 154, 162, 163, 164, 167, 167, 168, 172, 184, 191, 192, 200, 200, 204, 206, 206, 206, 210, 213, 216, 220, 222, 223, 236, 237, 241, 242, 246, 252, 256, 261, 261, 295, 297, 301, 304, 311, 311, 313, 315, 317, 318, 320, 328, 329, 331, 333, 336, 337, 342, 345, 345, 354, 358, 359, 369, 372, 375, 378, 381, 382, 384, 388, 393, 395, 396, 398, 400, 405, 414, 416, 419, 419, 423, 423, 424, 431, 435, 447, 447, 528, 536, 543, 545, 547, 551, 553, 554, 554, 556, 558, 575, 580, 586, 596, 612, 627, 629, 637, 638, 651, 652, 673, 701], "q = (0, 0, 1) ≡ (1, 0, 0)": [-11, -11, 7, 16, 32, 32, 36, 43, 45, 46, 46, 51, 51, 54, 60, 67, 67, 83, 83, 85, 86, 86, 87, 87, 91, 91, 94, 94, 98, 102, 103, 103, 104, 106, 106, 113, 118, 121, 122, 122, 124, 126, 126, 129, 134, 136, 136, 139, 139, 141, 141, 146, 146, 148, 149, 149, 158, 159, 159, 159, 159, 159, 159, 167, 170, 170, 183, 190, 199, 200, 202, 205, 205, 206, 206, 210, 214, 220, 220, 220, 221, 237, 237, 242, 242, 246, 251, 251, 258, 263, 295, 295, 301, 309, 311, 311, 311, 315, 320, 320, 321, 328, 330, 332, 332, 337, 338, 339, 342, 342, 350, 359, 359, 369, 369, 376, 376, 383, 383, 384, 388, 393, 395, 398, 398, 406, 406, 417, 418, 419, 419, 419, 422, 426, 426, 428, 438, 456, 528, 536, 545, 545, 548, 548, 553, 553, 554, 557, 560, 580, 580, 580, 596, 611, 630, 630, 637, 637, 648, 670, 680, 680], "q = (1/2, 0, 1/2)": [-8, 13, 23, 33, 41, 52, 54, 54, 55, 61, 68, 68, 71, 75, 75, 76, 78, 80, 82, 84, 87, 90, 91, 92, 95, 96, 98, 100, 100, 102, 105, 106, 108, 110, 111, 112, 112, 114, 115, 118, 121, 122, 124, 125, 127, 127, 131, 132, 132, 134, 137, 139, 140, 142, 143, 145, 150, 151, 152, 155, 165, 166, 177, 181, 182, 183, 185, 190, 190, 193, 197, 200, 202, 202, 205, 207, 210, 212, 216, 216, 222, 223, 225, 227, 253, 253, 259, 259, 292, 292, 298, 299, 300, 300, 305, 305, 308, 308, 313, 314, 320, 320, 329, 329, 330, 331, 335, 337, 341, 344, 373, 373, 376, 378, 378, 381, 382, 385, 388, 392, 395, 396, 400, 402, 403, 404, 415, 416, 418, 419, 424, 426, 427, 431, 434, 438, 439, 442, 458, 488, 550, 551, 553, 553, 560, 561, 566, 566, 577, 578, 580, 586, 600, 609, 628, 634, 638, 638, 654, 656, 658, 659]}, "dispersion_cm-1": {"(ζ, 0, 0)": {"ζ = 0": [-44, -44, 0, 0, 0, 32, 39, 40, 50, 52, 53, 55, 63, 63, 66, 74, 77, 78, 79, 79, "…", 638, 638, 647, 649, 675, 701], "ζ = 1/2*": [-38, -36, 5, 25, 27, 36, 42, 44, 48, 49, 51, 55, 57, 58, 62, "…", 637, 649, 654, 678, 695], "ζ = 1": [-11, -11, 7, 16, 32, 32, 36, 43, 45, 46, 46, 51, 51, 54, 60, 67, 67, 83, 83, 85, "…", 630, 630, 637, 637, 648, 670, 680, 680]}, "(ζ, ζ, 0)": {"ζ = 0": [-44, -44, 0, 0, 0, 32, 39, 40, 50, 52, 53, 55, 63, 63, 66, 74, 77, 78, 79, 79, "…", 638, 638, 647, 649, 675, 701], "ζ = 1/4*": [-44, -37, 17, 20, 21, 35, 38, 44, 44, 50, 52, 57, 57, 63, 64, "…", 638, 649, 651, 674, 701], "ζ = 1/2": [-45, -13, -4, 28, 34, 37, 37, 40, 41, 47, 54, 59, 60, 62, 64, "…", 638, 651, 652, 673, 701]}, "(0, 0, ζ)": {"ζ = 0": [-44, -44, 0, 0, 0, 32, 39, 39, 50, 53, 53, 55, 63, 63, 66, 74, 77, 78, 79, 79, 79, 80, 80, "…", 627, 627, 636, 638, 638, 647, 675, 675], "ζ = 1/2*": [16, 18, 18, 35, 35, 52, 52, 54, 54, 60, 69, 69, 72, 75, 75, 75, 78, 78, 82, 82, 90, 90, 92, "…", 628, 628, 638, 648, 648, 650, 660, 660], "ζ = 1": [-11, -11, 7, 16, 32, 32, 36, 43, 45, 46, 46, 51, 51, 54, 60, 67, 67, 83, 83, 85, "…", 630, 630, 637, 637, 648, 670, 680, 680]}}, "density_of_states": {"bin_width_cm-1": 40, "percent_of_modes": [2, 8, 13, 13, 7, 8, 4, 7, 7, 8, 8, 1, 1, 5, 4, 3, 3, 0], "percent_imaginary": 1.2}, "mean_frequency_cm-1": null, "zero_point_energy_meV_per_atom": null, "vibrational_entropy_J_per_K_mol_atoms": null, "isochoric_heat_capacity_J_per_K_mol_atoms": null}, "ground_state": {"method": "r²SCAN", "program": "our DFT code", "energy_above_hull_meV_per_atom": 13, "magnetic_order": "none"}, "notes_on_the_results": {"notes": ["There are imaginary modes at 4 of the 4 wavevectors that were calculated. The lowest calculated mode is 45i cm⁻¹ at q = (1/2, 1/2, 0). It has 71% of its kinetic energy on F and 29% on Ba. F moves furthest. So the crystal would distort at 0 K, unless zero-point motion prevents it. Heat can make such a structure stable, which harmonic phonons can't show.", "The sums over the modes don't count as values, since they need every mode to be real. With every imaginary mode, which is 1.2% of all, taken as a real one of the same size, the sums over the zone give a mean frequency of 272 cm⁻¹, a zero-point energy of 50.6 meV per atom, and at 298 K an entropy of 27.1 and a heat capacity of 20.9 J/(K·mol of atoms)."]}, "run_times": {"this_property": ["Our DFT code, r²SCAN single point, 206 runs: from 18 s (54 atoms, 24 k-points) to 2.2 min (108 atoms, 12 k-points) on 16 vCPUs, summing to 2.5 h.", "Our DFT code, r²SCAN DFPT permittivity and Born charges with their ground state (54 atoms, 3×3×3 k-mesh, further k-points of its own for the field's response): 34 s on 16 vCPUs (AMD EPYC).", "phonopy, phonon spectrum and thermal properties from given force constants (54 atoms): 37 s on 4 vCPUs (AMD EPYC).", "phonopy, phonon density of states from given force constants (54 atoms): 13 s on 4 vCPUs (AMD EPYC).", "phonopy, phonon dispersion from given force constants (54 atoms): 3 s on 4 vCPUs (AMD EPYC).", "Together these used 41 vCPU-hours."]}}